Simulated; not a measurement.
{"formula": "NdNiAl4", "space_group": "Cmcm", "property": "pair of antisites", "of": {"defect": "Al and Ni on each other's sites", "charge": 0}, "method": {"name": "r²SCAN supercell, relaxed in a fixed cell", "program": "our DFT code", "known_error": "It wasn't checked against measurement; in our tests larger cells changed it by up to 0.52 eV, and may change it by more where the two atoms aren't neighbours or leave their sites."}, "notes": ["Two nearby atoms of unlike elements, from among Al, Nd and Ni, were exchanged in a supercell of 48 atoms that repeats every 10.0 Å, and all atoms were relaxed in the fixed cell.", "An element's sites are numbered in the order in which the structure lists them.", "The remaining notes are on the crystal's structure and ground state.", "Nd is calculated as trivalent, with its 4f electrons held in the core, so their moment and levels are left out. Its PAW file is pslibrary's, regenerated with an added f projector that was set by agreement with VASP."], "caution": "The crystal's structure or ground state is in some doubt; see the notes after the results.", "structure": {"cell": {"a": 4.101, "b": 15.723, "c": 6.607}, "sites": [["Nd", "4c", 0, 0.3859, 0.25], ["Ni", "4c", 0, 0.7255, 0.25], ["Al", "4a", 0, 0, 0], ["Al", "4c", 0, 0.5799, 0.25], ["Al", "8f", 0, 0.192, 0.0539]], "relaxed_in": "r²SCAN", "starting_structure": "a calculated one from the Materials Project"}, "values": {"energy_to_exchange_two_nearby_atoms_eV": 1.74}, "ground_state": {"method": "r²SCAN", "program": "our DFT code", "energy_above_hull_meV_per_atom": 5, "magnetic_order_without_4f_moments": "none"}, "notes_on_the_results": {"notes": ["The cheapest pair that stays exchanged is Al2–Ni (2.29 Å), whose exchange takes 1.74 eV.", "The mean distance to the atoms that were nearest to each site goes from 2.29 to 2.33 Å with Ni on Al2's site (1 Al) and from 2.43 to 2.55 Å with Al on Ni's site (1 Ni and 6 Al, which end at 2.33 to 2.59 Å).", "A learned potential (PET-OMat) gave DFT its first guesses, and found no other low minimum by pushing the atoms around this pair, leaving aside any in which it goes back. Also relaxed: Al3–Ni (2.39 Å), 0.15 eV higher; Al3–Ni (2.48 Å), 0.58 eV higher; Al1–Ni (4.42 Å), 0.64 eV higher; Al1–Ni (4.62 Å), 0.66 eV higher; Al2–Nd (3.05 Å), 1.25 eV higher; Nd–Ni (3.74 Å) from a pushed guess, 4.49 eV higher. Part of that comparison is only on the relaxation's coarser k-points. Nd–Ni (3.25 Å) doesn't count, since on relaxing one of the two atoms goes back to its own site. But the exchange of Nd–Ni (3.25 Å) then leaves another defect, with an atom of Ni 3.1 Å from the nearest Ni site. That takes only about 1.3 eV, on the relaxation's k-points and with no further check, so the crystal may disorder more easily than its swap suggests. Nd–Ni (3.74 Å), which is much dearer, fails a check, so its own energy is unsure. One Al lies 5.7 Å away, about as far as the supercell reaches, yet its bond to one Al, which is 4.4 Å from the defect, goes from 3.30 to 3.03 Å. So the distortion may be that of the defect and its copies together, and a lone one's may differ. Further pairs were relaxed only with that potential, which puts Al1–Nd (3.19 Å), Al2–Nd (3.35 Å), Al3–Nd (3.12 Å) and Al3–Nd (3.31 Å) higher, though it can misrank them.", "The remaining notes are on the crystal's structure and ground state.", "Learned potentials relaxed some other structures of this formula and put them higher, and DFT didn't calculate them, so one may still be lower."]}, "run_times": {"this_property": ["The learned potential PET-OMat, relaxations of a supercell with an antisite pair, 2 runs (48 atoms): 68 s (11 defect positions) and 87 s (1 defect position) on 16 vCPUs (AMD EPYC).", "Our DFT code, r²SCAN relaxation in a fixed cell, 10 runs (48 atoms, 24 k-points): from 23 s (5 steps) to 2.0 min (27 steps) on 16 vCPUs, summing to 7.9 min.", "Our DFT code, r²SCAN single point, 20 runs: from 21 s (48 atoms, 24 k-points, spin-polarised) to 4.0 min (48 atoms, 180 k-points) on 16 vCPUs, summing to 27 min.", "Our DFT code, r²SCAN single point (12 atoms, 96 k-points): 12 s on 4 vCPUs (Intel Xeon 6975P-C).", "Together these used 10 vCPU-hours.", "Its runs, timed or not, include those on the perfect crystal."]}}